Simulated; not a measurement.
{"formula": "Ra2BiTaO6", "space_group": "R-3", "property": "refractive index and optical absorption", "method": {"name": "r²SCAN by independent particles, moved to HSE06's gap, without excitons, local fields, phonons or spin–orbit coupling", "program": "dft", "known_error": "In our tests on 54 crystals with direct gaps over 1.2 eV, it missed the refractive index measured below the gap by 3% on average, while Abbe numbers were about a quarter too high, and absorption near the edge was often only half the measured."}, "notes": ["If p, d or f levels of Bi form a band edge, spin–orbit coupling mixes them, which can brighten a weak or forbidden transition, though not one that parity forbids.", "The onsets share the error of HSE06's gap. In our tests on 25 oxides of early transition metals to which it gave 2 to 4 eV, HSE06 missed the measured gap, mostly an edge of absorption, by 0.4 eV on average, and was usually too wide.", "Coordinates of k are in the reciprocal axes of the conventional cell.", "The remaining notes are on the crystal's structure and ground state.", "Nearly all the compounds of Ra from which the hull is built are copies of like elements' compounds, so a missing competing phase is likelier than usual.", "With spin–orbit coupling a gap in r²SCAN is usually too narrow, so it needn't be nearer the real one than the gap without."], "caution": "Some of these results are doubtful; see the notes after them.", "values": {"refractive_index_at_long_wavelengths": 2.2, "electronic_permittivity": 4.84, "refractive_index_at_589_nm": 2.27, "birefringence_at_long_wavelengths": 0.003, "birefringence_at_589_nm": 0.002, "abbe_number": 23, "onset_of_direct_absorption_at_1_per_μm_eV": 3.88, "onset_above_band_gap_eV": 0.08, "onset_of_direct_absorption_at_10_per_μm_eV": 4.34, "direct_absorption_at_589_nm_per_μm": 0, "efficiency_of_an_ideal_solar_cell_0.5_μm_thick_by_direct_absorption_percent": 0.2}, "structure": {"cell": {"a": 6.138, "c": 15.005}, "sites": [["Ra", "6c", 0, 0, 0.2501], ["Bi", "3a", 0, 0, 0], ["Ta", "3b", 0, 0, 0.5], ["O", "18f", 0.0273, 0.4945, 0.2434]], "relaxed_in": "r²SCAN", "starting_structure": "a guess, made by putting other elements into another crystal's structure, with its cell estimated from like compounds, by learned potentials and a fit to DFT's volumes"}, "ground_state": {"method": "r²SCAN", "program": "dft", "energy_above_hull_meV_per_atom": 0, "magnetic_order": "none"}, "notes_on_the_results": {"notes": ["Every transition is moved up by 0.70 eV, which makes the least direct gap 3.80 eV, as in HSE06. That is also its band gap.", "The transition across r²SCAN's least direct gap, at the zone-boundary point k = (0, 0, 1.5), is weak: its Kane energy 2|p|²/m is 0.52 eV, as a mean over polarisations (0.00 across c and 1.6 along c). The first transition at that point whose mean Kane energy is 1 eV or more lies 0.36 eV higher.", "The polarisations' onsets lie close together: their spread, from where one reaches 1 per μm to where all do, is 0.06 eV.", "Up to 11 eV, the mean ε₂, smoothed by 0.1 eV, has peaks of 8.8 at 6.5 eV and 4.7 at 10.1 eV.", "Spin–orbit coupling, which is left out, narrows the least direct gap by 0.78 eV, and may move the onsets by as much. A solar cell's efficiency could be far from this one.", "The remaining notes are on the crystal's structure and ground state.", "Without spin–orbit coupling, a wide gap in r²SCAN of an oxide of Bi is typically within about 10% of the measured edge of absorption."]}, "run_times": {"this_property": ["HSE06 single point with band energies (10 atoms, 3×3×3 k-mesh, bands at 4 k-points): 17 s on 16 vCPUs (Intel Xeon).", "r²SCAN single point with independent-particle optics, 2 runs (10 atoms, 5×5×5 k-mesh): 15 s (1 k-point for the optics, 33 empty bands) and 6.0 min (49 empty bands, k·p interpolation between the k-points) on 4 vCPUs (Intel Xeon).", "Together these used 29 vCPU-minutes."]}}